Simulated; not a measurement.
{"formula": "SrPdAs", "space_group": "P6_3/mmc", "property": "surface energy and work function", "of": {"face": "(1 0 -1 0)", "termination": "half a plane of Sr, with PdAs at 1.24 Å beneath it as cut"}, "method": {"name": "r²SCAN on a slab", "program": "dft", "known_error": "In our r²SCAN tests, work functions were 0.2 eV too low on average and up to 0.7 (37 faces of 16 crystals), and five elements' mean surface energies within 21% of measurement; compounds' are untested."}, "notes": ["The surface stress is rough: in our test on one face of a metal, it went from 0.8 to 1.9 N/m with the mesh and the thickness.", "The cut leaves half of one plane on each side, and a face that ends in a whole plane can have very different values.", "The cut breaks 15.6 Sr–As (3.34 Å), 15.6 Sr–Pd (3.34 Å) and 5.2 Pd–As (2.47 Å) bonds per nm², for the two new faces together.", "The slab is bare and stoichiometric. A learned potential (PET-OMat) chose its cut and starting positions, from which r²SCAN relaxed it. A reconstruction may have been missed, and no other thickness was tried."], "caution": "Some of these results are doubtful; see the notes after them.", "values": {"surface_energy_J_per_m2": 1.19, "work_function_eV": 2.62, "tensile_surface_stress_averaged_over_directions_N_per_m": -0.1, "outer_atoms_move_out_from_slab_middle_A": {"Sr": -0.37}}, "structure": {"cell": {"a": 4.284, "c": 8.954}, "sites": [["Sr", "2a", 0, 0, 0], ["Pd", "2c", "1/3", "2/3", 0.25], ["As", "2d", "1/3", "2/3", 0.75]], "relaxed_in": "r²SCAN", "starting_structure": "a calculated one from the Materials Project", "slab": {"atoms": 24, "thickness_A": 14.8, "surface_cell": {"a": 4.28, "b": 8.95, "gamma": 90.0}}}, "ground_state": {"method": "r²SCAN", "program": "dft", "energy_above_hull_meV_per_atom": 0, "magnetic_order": "none"}, "notes_on_the_results": {"notes": ["The final run, on a finer mesh than the relaxation's, leaves forces of up to 0.09 eV/Å, so the moves are rough.", "Another cut of this face gives 1.15 J/m²."]}, "run_times": {"this_property": ["The learned potential PET-OMat, first guess at the structure, which DFT may not use (6 atoms): 12 s on 4 vCPUs (Intel Xeon).", "The learned potential PET-OMat, screening and relaxations of candidate slabs, 3 runs (at most 112 atoms): from 17 s (1 face) to 3.0 min (13 faces) on 16 vCPUs, summing to 4.0 min.", "r²SCAN relaxation in a fixed cell, 4 runs (cell with vacuum): from 33 s to 84 s (both of those: 24 atoms, 45 k-points, 5 steps) on 16 vCPUs, summing to 3.4 min.", "r²SCAN single point, 4 runs (cell with vacuum): from 41 s to 59 s (both of those: 24 atoms, 91 k-points) on 16 vCPUs, summing to 3.3 min.", "r²SCAN single point, 3 runs: from 68 s (6 atoms, 1,638 k-points) to 2.0 min (6 atoms, 1,495 k-points) on 4 vCPUs, summing to 4.6 min.", "Together these used 3.2 vCPU-hours.", "These runs were for 4 cuts of its faces together."]}}